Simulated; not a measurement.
{"property": "hyperfine couplings of a paramagnetic defect, as ESR and ENDOR would see them", "host": "diamond", "formula": "C", "defect": "Be on a site of C", "symbol": "Be_C", "charge": -1, "spin_S": "1/2", "method": "Every coupling is calculated by DFT, and not measured, in the plane-wave PAW program VASP 6.6.1 (a patched build), with the tensors as in Szász, Hornos, Marsman and Gali (Phys. Rev. B 88, 075202). Each is under its method's name: the screened hybrid HSE06; DD-PBE0, an unscreened hybrid with a share of 1/ε∞ = 0.173 of exact exchange (with ε∞ from r²SCAN in our DFT code); the meta-GGA r²SCAN; or the GGA PBEsol. With less exact exchange a trapped carrier tends to spread further. The cell has 216 sites, on r²SCAN's lattice from our DFT code, with the Γ point alone, a cutoff of 400 eV and the PAW files Be_sv and C. The starting structure and the spin came from an earlier search over sites, shapes and spins, in r²SCAN and HSE06 in our DFT code. HSE06 relaxed it at that spin, aiming at forces under 0.05 eV/Å. Each method was then made self-consistent at that one structure and spin, from HSE06's orbitals. The contact term includes VASP's perturbative term for the core's polarisation at C, which VASP finds with a GGA's potential in every method. The calculation is scalar-relativistic, with no spin–orbit coupling, and so has no g shift and no orbital term. It has no vibrations either. Nuclear spins, moments and abundances are from EasySpin's table, after Stone (IAEA INDC(NDS)-0658 and 0650).", "lab_check": "For nuclei other than transition-metal guests' own, the method passed its check against 73 measured couplings of 45 centres: HSE06's median error in a coupling's size was 7%, with 65 within 30%. DD-PBE0's was 7%, r²SCAN's 10% and PBEsol's 19%. HSE06's median error in 16 measured quadrupole couplings' sizes was 8%, and 58 of 71 centres had the point group of their source's model. Signs weren't checked, and many of the measured values were read from abstracts or from others' tables. Another 8 measured centres have no finished calculation.", "known_error": "In tests in HSE06 on a few centres, the largest coupling of the atom with the most spin changed by up to 7% in a cell twice as large (5 centres, in SiC, AlN, Si₃N₄ and HfO₂), by up to 3% with a higher cutoff and finer grids (9 centres), and by under 1% when relaxed further (10). In the first two of those tests, weaker couplings changed by up to 11% and 6%. All of those were at the Γ point. For five more centres in smaller cells of InGaZnO₄, In₂O₃ and ZnO, three of them at a mean-value point, the higher cutoff and finer grids changed none by over 4%. In narrower gaps the spin reaches further, and the errors are larger: for Se⁺ in Si, in PBEsol, 512 sites on a mesh changed the nearest Si's coupling by about 20%, and a weaker one by over a factor of two. Each PAW file was tested on a few small radicals or free ions, against all-electron X2C in PySCF in the same functional, with the coupling's operator by our own code. Each isotope below has VASP's error in a for the worst test with s-like spin, and for the worst with pure p or d spin, whose a comes from polarisation alone, where there was such a test. Those errors are percentages of the all-electron HSE06 value, and a positive one lies on the side away from zero. With p or d spin, much of r²SCAN's and PBEsol's difference from HSE06 in a is this error in the core's treatment, so b and the atoms' spins compare the functionals more fairly. The field gradients weren't tested in that way. Quadrupole couplings of B, Zn, Ga, Ge and In may be somewhat off. Searching 61 defects again, with three times the random moves, found a lower state at 7 of their 183 stable charges (4%).", "definitions": "Couplings are for H = S·A·I, with the state's whole spin S, and include the sign of the isotope's magnetic moment. The isotropic part a is the contact term. The axial part b is half of the dipolar principal value of largest size, so an axial tensor has a + 2b along its axis and a − b across it. At g = 2, 28.0 MHz splits a line by 1 mT. Vzz is the electric field gradient's principal value of largest size, and η is |Vxx − Vyy|/|Vzz|. In the methods other than HSE06, b and Vzz are from the principal values whose axes lie nearest to HSE06's. An atom's spin is the net spin, in electrons, of all the space that is nearer to it than to any other atom, so a vacancy's is shared among its neighbours. The parts by angular momentum are those within its PAW sphere, which misses much of a diffuse orbital and can take in some of a neighbour's. Places are in Å from the defect's middle. They and the axes are in the Cartesian frame of the primitive cell below. A small v is a vacancy.", "notes": ["The quadrupole coupling of Be may be somewhat too large, through its PAW file.", "In r²SCAN the a of Be is a little rough. "], "structure_in_HSE06": {"in_words": "One Be lies on a 4-fold site of C, with 4 C at 1.63 to 1.79 Å.", "atoms_as_element_x_y_z_spin": ["Be 0.00 0.00 0.00 0.11", "C 1.03 -0.89 -0.89 0.04", "C -0.89 1.04 -0.89 0.04", "C -0.89 -0.89 1.04 0.04", "C 1.03 1.04 1.04 0.43"]}, "spin_on_all_atoms_by_element": {"HSE06": {"Be": 0.11, "C": 0.89}, "DD-PBE0": {"Be": 0.11, "C": 0.89}, "r²SCAN": {"Be": 0.1, "C": 0.9}, "PBEsol": {"Be": 0.11, "C": 0.89}}, "isotopes": {"⁹Be": {"I": "3/2", "γ/2π_MHz/T": -5.983, "Q_barn": 0.0529, "natural_abundance_percent": 100.0, "tests_on_radicals": {"with s-like spin": {"all_electron_a_in_HSE06_MHz": -180, "VASP's_error_percent": {"HSE06": 0, "r²SCAN": -8, "PBEsol": 1}}, "VASP's_error_in_b_in_HSE06_percent": -4}}, "¹³C": {"I": "1/2", "γ/2π_MHz/T": 10.708, "natural_abundance_percent": 1.07, "tests_on_radicals": {"with s-like spin": {"all_electron_a_in_HSE06_MHz": 288, "VASP's_error_percent": {"HSE06": 1, "r²SCAN": 9, "PBEsol": 5}}, "with pure p spin": {"all_electron_a_in_HSE06_MHz": 83.2, "VASP's_error_percent": {"HSE06": 5, "r²SCAN": 40, "PBEsol": 19}}, "VASP's_error_in_b_in_HSE06_percent": 3}}}, "about_the_shells": "No symmetry was imposed on the runs. The approximate point group has those of the crystal's operations that keep the nearby atoms within 0.07 Å (0.2 Å in a flexible network, if its bonds match), and the main spins and their couplings within 15%, in HSE06 or on a mesh if one was run. Spins and tensors are averaged over it, since the supercell and its k-point often have less symmetry than the defect. Where they split like nuclei by more than that, the group found is too low. A shell is the nuclei of one element that lie about as far from the defect's middle and whose principal values match within about 5% of the largest, by symmetry or by chance. Its values are their mean, and its place, neighbours and axis are those of one of them. Only the defect's own atoms, those with the most spin and the most strongly coupled are given, and none that lies nearly as close to the defect's image in the next cell. The values are for one frozen structure, whose spin can be gathered on fewer atoms than ESR finds. A real centre that hops or tunnels between like distortions shows their average, and one on another of the host's sites may differ.", "approximate_point_group": "C3v", "shells": [{"nucleus": "⁹Be", "count": 1, "role": "the defect's own", "place_Å": "0.00 0.00 0.00", "from_the_nearest_atom_with_the_most_spin_Å": 1.79, "neighbours": "4 C at 1.63 to 1.79 Å", "spin_on_each_atom": {"HSE06": 0.112, "DD-PBE0": 0.111, "r²SCAN": 0.101, "PBEsol": 0.106}, "spin_in_its_sphere_in_HSE06": {"p": 0.088}, "isotropic_a_MHz": {"HSE06": 2.07, "DD-PBE0": 0.56, "r²SCAN": 0.96, "PBEsol": -3.09}, "axial_b_MHz": {"HSE06": -3.82, "DD-PBE0": -3.66, "r²SCAN": -3.37, "PBEsol": -3.13}, "principal_values_in_HSE06_MHz": [5.88, 5.88, -5.57], "axis_of_b_in_HSE06": "0.58 0.58 0.58", "quadrupole_coupling_eQVzz/h_MHz": {"HSE06": 2.05, "DD-PBE0": 1.99, "r²SCAN": 1.88, "PBEsol": 1.77}, "η_in_HSE06": 0.0}, {"nucleus": "¹³C", "count": 1, "role": "the one with the most spin in HSE06", "place_Å": "1.03 1.04 1.04", "neighbours": "3 C at 1.50 Å and 1 Be at 1.79 Å", "spin_on_each_atom": {"HSE06": 0.43, "DD-PBE0": 0.406, "r²SCAN": 0.39, "PBEsol": 0.332}, "spin_in_its_sphere_in_HSE06": {"s": 0.025, "p": 0.282}, "isotropic_a_MHz": {"HSE06": 116, "DD-PBE0": 105, "r²SCAN": 122, "PBEsol": 76.6}, "core's_part_of_a_in_HSE06_MHz": -59.1, "axial_b_MHz": {"HSE06": 51.9, "DD-PBE0": 49.3, "r²SCAN": 48.6, "PBEsol": 40.0}, "principal_values_in_HSE06_MHz": [220, 64.0, 64.0], "axis_of_b_in_HSE06": "0.58 0.58 0.58"}, {"nucleus": "¹³C", "count": 3, "place_Å": "2.74 0.95 2.74", "from_the_nearest_atom_with_the_most_spin_Å": 2.41, "neighbours": "4 C at 1.53 to 1.55 Å", "spin_on_each_atom": {"HSE06": 0.038, "DD-PBE0": 0.037, "r²SCAN": 0.038, "PBEsol": 0.034}, "spin_in_its_sphere_in_HSE06": {"s": 0.004, "p": 0.026}, "isotropic_a_MHz": {"HSE06": 24.2, "DD-PBE0": 22.8, "r²SCAN": 25.7, "PBEsol": 18.8}, "core's_part_of_a_in_HSE06_MHz": -5.26, "axial_b_MHz": {"HSE06": 5.24, "DD-PBE0": 5.13, "r²SCAN": 5.33, "PBEsol": 4.66}, "principal_values_in_HSE06_MHz": [34.7, 19.1, 18.9], "axis_of_b_in_HSE06": "0.61 0.51 0.61"}, {"nucleus": "¹³C", "count": 3, "place_Å": "-0.89 1.04 -0.89", "from_the_nearest_atom_with_the_most_spin_Å": 2.72, "neighbours": "3 C at 1.50 to 1.53 Å and 1 Be at 1.63 Å", "spin_on_each_atom": {"HSE06": 0.04, "DD-PBE0": 0.042, "r²SCAN": 0.042, "PBEsol": 0.043}, "spin_in_its_sphere_in_HSE06": {"s": 0.002, "p": 0.027}, "isotropic_a_MHz": {"HSE06": 11.6, "DD-PBE0": 10.5, "r²SCAN": 12.3, "PBEsol": 7.47}, "core's_part_of_a_in_HSE06_MHz": -5.61, "axial_b_MHz": {"HSE06": 5.67, "DD-PBE0": 5.79, "r²SCAN": 5.99, "PBEsol": 5.74}, "principal_values_in_HSE06_MHz": [22.9, 6.01, 5.82], "axis_of_b_in_HSE06": "0.68 -0.29 0.68"}, {"nucleus": "¹³C", "count": 3, "place_Å": "0.05 1.84 1.84", "from_the_nearest_atom_with_the_most_spin_Å": 1.5, "neighbours": "4 C at 1.50 to 1.55 Å", "spin_on_each_atom": {"HSE06": 0.006, "DD-PBE0": 0.007, "r²SCAN": 0.005, "PBEsol": 0.011}, "spin_in_its_sphere_in_HSE06": {"s": -0.002, "p": -0.002}, "isotropic_a_MHz": {"HSE06": -11.2, "DD-PBE0": -9.81, "r²SCAN": -9.83, "PBEsol": -6.54}, "core's_part_of_a_in_HSE06_MHz": 0.06, "axial_b_MHz": {"HSE06": 2.27, "DD-PBE0": 2.26, "r²SCAN": 2.33, "PBEsol": 2.16}, "principal_values_in_HSE06_MHz": [-14.0, -13.0, -6.69], "axis_of_b_in_HSE06": "-0.04 0.71 0.71"}, {"nucleus": "¹³C", "count": 3, "place_Å": "-1.73 0.08 -1.73", "from_the_nearest_atom_with_the_most_spin_Å": 4.02, "neighbours": "4 C at 1.53 to 1.55 Å", "spin_on_each_atom": {"HSE06": 0.018, "DD-PBE0": 0.019, "r²SCAN": 0.019, "PBEsol": 0.02}, "spin_in_its_sphere_in_HSE06": {"s": 0.001, "p": 0.012}, "isotropic_a_MHz": {"HSE06": 6.86, "DD-PBE0": 6.6, "r²SCAN": 7.56, "PBEsol": 5.72}, "core's_part_of_a_in_HSE06_MHz": -2.48, "axial_b_MHz": {"HSE06": 2.68, "DD-PBE0": 2.77, "r²SCAN": 2.94, "PBEsol": 2.92}, "principal_values_in_HSE06_MHz": [12.2, 4.26, 4.09], "axis_of_b_in_HSE06": "0.62 0.48 0.62"}], "agreement_between_methods": {"about": "Each is against HSE06. The overlap is 1 − Σ|s − s′|/Σ(|s| + |s′|) over all atoms, and is 1 where their spins are the same. The counts and the mean are over the shells above that have a principal value of 5 MHz or more in HSE06, and the mean is of the changes' sizes, in the principal value whose axis lies nearest to that of HSE06's largest.", "DD-PBE0": {"overlap_of_the_atoms'_spins": 0.97, "shells_with_the_same_sign_of_a": "6 of 6", "same_strongest_shell": true, "mean_change_in_the_largest_principal_value_percent": 9}, "r²SCAN": {"overlap_of_the_atoms'_spins": 0.95, "shells_with_the_same_sign_of_a": "6 of 6", "same_strongest_shell": true, "mean_change_in_the_largest_principal_value_percent": 10}, "PBEsol": {"overlap_of_the_atoms'_spins": 0.89, "shells_with_the_same_sign_of_a": "5 of 6", "same_strongest_shell": true, "mean_change_in_the_largest_principal_value_percent": 34}}, "host_crystal": {"space_group": "Fd-3m", "primitive_cell_Å": ["0.0000 1.7799 -1.7799", "-1.7799 -1.7799 0.0000", "0.0000 1.7799 1.7799"], "supercell_matrix": [[-3, 0, 3], [-3, 0, -3], [-3, -6, -3]], "nearest_image_Å": 10.7}, "run_times": ["a rough start in PBEsol or PBEsol+U, an HSE06 relaxation, and the couplings in HSE06 and then in the three other methods, in VASP (216 atoms): 4,359 s on 16 vCPUs (AMD EPYC)."]}